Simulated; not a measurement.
{"formula": "Na4MnCl6F", "space_group": "I-4m2", "property": "electric field gradients and quadrupole couplings", "method": {"name": "r²SCAN+U+rVV10 (U = 1.7 eV on Mn)", "program": "dft", "known_error": "In our tests on 74 crystals, none a known magnet or with a U, 83 quadrupole couplings lay typically 10% from the measured ones, but small ones can be far off, and in four salts with nearly degenerate d orbitals Fe's Mössbauer splittings were mostly 1.6 to 3 times too large."}, "notes": ["The gradients are for atoms at rest. Vzz is the tensor's principal value of largest size. A coupling is the size of eQVzz/h, for the isotope's tabulated quadrupole moment Q (Stone, IAEA, INDC(NDS)-0833, 2021). A site's number counts its element's sites in the structure's order.", "The gradients are those of the magnetic state, whose order, uneven filling of the orbitals or slight distortion can give a site a gradient or an asymmetry that the structure's symmetry forbids. Where it makes a site's atoms differ, the largest is given. An NQR line leaves out the hyperfine field of that order, which would split it.", "The remaining notes are on the crystal's structure and ground state.", "In our tests on five chlorides and bromides, the gap in r²SCAN with a U was up to 1.5 eV too narrow. We have tested no fluoride, whose gap may be several eV too narrow.", "r²SCAN+U+rVV10 can choose the wrong magnetic order, or give one to a crystal that really has none.", "With a U, an order of the d orbitals can distort a crystal far more than it really does."], "caution": "The crystal's structure or ground state is in some doubt; see the notes after the results.", "structure": {"cell": {"a": 8.695, "c": 7.705}, "sites": [["Na", "8i", 0.2964, 0, 0.5935], ["Mn", "2a", 0, 0, 0], ["Cl", "4e", 0, 0, 0.297], ["Cl", "8g", 0.2007, 0.2007, 0], ["F", "2c", 0, 0.5, 0.25]], "relaxed_in": "r²SCAN+U+rVV10 (U = 1.7 eV on Mn)", "starting_structure": "a calculated one, made by putting other elements into a structure from the Materials Project or the Crystallography Open Database and relaxing it with the learned potential PET-OMat"}, "values": {"sites": {"Na": {"Vzz_1e21_V_per_m2": 1.35, "asymmetry": 0.55, "isotope": "23Na", "quadrupole_coupling_size_MHz": 3.38, "highest_NQR_line_MHz": 1.78}, "Mn": {"Vzz_1e21_V_per_m2": 6.07, "asymmetry": 0.0, "isotope": "55Mn", "quadrupole_coupling_size_MHz": 48.5, "highest_NQR_line_MHz": 14.5}, "Cl1": {"Vzz_1e21_V_per_m2": 16.7, "asymmetry": 0.18, "Vzz_axis": "along c (towards a neighbouring Mn)", "isotope": "35Cl", "quadrupole_coupling_size_MHz": 33.0, "highest_NQR_line_MHz": 16.6}, "Cl2": {"Vzz_1e21_V_per_m2": 10.7, "asymmetry": 0.34, "Vzz_axis": "at right angles to c (towards a neighbouring Mn)", "isotope": "35Cl", "quadrupole_coupling_size_MHz": 21.1, "highest_NQR_line_MHz": 10.7}, "F": {"Vzz_1e21_V_per_m2": 0.38, "asymmetry": 0.0}}}, "ground_state": {"method": "r²SCAN+U+rVV10", "program": "dft", "energy_above_hull_meV_per_atom": 128, "magnetic_order": "antiferromagnetic"}, "notes_on_the_results": {"notes": ["By Löwdin's projections, Cl1's p orbital along the axis of Vzz holds 1.66 electrons, and the two across it 1.94 each on average; Cl2's p orbital along the axis of Vzz holds 1.79 electrons, and the two across it 1.95 each on average. These counts move charge from anions to cations, so they compare only between sites with like neighbours, and to about 0.03 electron. In our tests such counts followed large changes of a gradient, but not always those of about 10%.", "The remaining notes are on the crystal's structure and ground state.", "The crystal's relaxation began in space group F-43m with 12 atoms in the primitive cell, and didn't keep that symmetry.", "The electrons with a U may settle in several states, and this is the lowest that a search found in this cell."]}, "run_times": {"this_property": ["r²SCAN+U+rVV10 single point with electric field gradients (24 atoms, 180 k-points, spin-polarised): 2.9 min on 16 vCPUs (Intel Xeon).", "r²SCAN+U+rVV10 single point (24 atoms, 180 k-points, spin-polarised): 3.5 min on 16 vCPUs (Intel Xeon).", "Together these used 1.7 vCPU-hours."]}}